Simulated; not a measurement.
{"formula": "C3H8NaO6P", "space_group": "P2_1/c", "property": "refractive index and optical absorption", "method": {"name": "r²SCAN+rVV10 by independent particles, moved to HSE06's gap, without excitons, local fields, phonons or spin–orbit coupling", "program": "dft", "known_error": "In our tests on 54 crystals with direct gaps over 1.2 eV, it missed the refractive index measured below the gap by 3% on average, while Abbe numbers were about a quarter too high, and absorption near the edge was often only half the measured."}, "notes": ["Coordinates of k are in the reciprocal axes of the conventional cell.", "The remaining notes are on the crystal's structure and ground state.", "The gap in r²SCAN+rVV10 is typically 20 to 30% too narrow, by our tests."], "structure": {"cell": {"a": 5.876, "b": 9.464, "c": 13.569, "beta": 113.46}, "sites": [["Na", "4e", 0.167, 0.0128, 0.141], ["H", "4e", 0.051, 0.0053, 0.5973], ["H", "4e", 0.0413, 0.0131, 0.2953], ["H", "4e", 0.1131, 0.2084, 0.7638], ["H", "4e", 0.264, 0.0315, 0.428], ["H", "4e", 0.2832, 0.1227, 0.952], ["H", "4e", 0.3305, 0.0187, 0.8752], ["H", "4e", 0.3736, 0.7256, 0.1402], ["H", "4e", 0.3891, 0.1274, 0.5814], ["C", "4e", 0.0994, 0.5268, 0.8769], ["C", "4e", 0.1508, 0.685, 0.8806], ["C", "4e", 0.1981, 0.7467, 0.9899], ["P", "4e", 0.432, 0.7238, 0.8521], ["O", "4e", 0.0498, 0.2383, 0.1956], ["O", "4e", 0.1022, 0.6432, 0.5004], ["O", "4e", 0.2213, 0.0969, 0.8764], ["O", "4e", 0.3551, 0.674, 0.0713], ["O", "4e", 0.3677, 0.6853, 0.7364], ["O", "4e", 0.4813, 0.1278, 0.111]], "relaxed_in": "r²SCAN+rVV10", "starting_structure": "a measured one from the Crystallography Open Database"}, "values": {"refractive_index_at_long_wavelengths": 1.58, "electronic_permittivity": 2.49, "refractive_index_at_589_nm": 1.59, "refractive_index_at_589_nm_by_polarisation": {"at 8° from a": 1.56, "along b": 1.6, "nearly perpendicular to the ab plane": 1.61}, "birefringence_at_long_wavelengths": 0.047, "birefringence_at_589_nm": 0.048, "abbe_number": 59, "onset_of_direct_absorption_at_1_per_μm_eV": 6.08, "onset_above_band_gap_eV": 0.08, "onset_of_direct_absorption_at_10_per_μm_eV": 6.15, "direct_absorption_at_589_nm_per_μm": 0, "efficiency_of_an_ideal_solar_cell_0.5_μm_thick_by_direct_absorption_percent": 0.0}, "ground_state": {"method": "r²SCAN+rVV10", "program": "dft", "energy_above_hull_meV_per_atom": 176, "magnetic_order": "none"}, "notes_on_the_results": {"notes": ["Every transition is moved up by 1.19 eV, which makes the least direct gap 5.99 eV, as in HSE06. That is also its band gap.", "The transition across r²SCAN+rVV10's least direct gap, at the zone-boundary point k = (0.5, 0, 0), is forbidden or nearly so: its Kane energy 2|p|²/m is under 0.01 eV. The first transition at that point whose mean Kane energy is 1 eV or more lies 0.16 eV higher.", "Some polarisation reaches 1 per μm at 6.05 eV, and at 6.19 eV all of them do, a spread of 0.14 eV. The first polarisation lies at 25° from a and the last at 48° from a, 73° apart.", "Up to 13 eV, the mean ε₂, smoothed by 0.1 eV, has peaks of 0.81 at 6.3 eV, 0.98 at 7.6 eV, 1.8 at 8.3 eV and 2.3 at 11.0 eV.", "The onsets share the error of HSE06's gap. In our tests on crystals other than halides to which it gave 4 to 6 eV, HSE06 missed 14 measured band gaps by 0.4 eV on average, nearly always too narrow, and 28 edges of absorption by as much, either way."]}, "run_times": {"this_property": ["HSE06 single point with band energies (76 atoms, 8 k-points, bands at 5 k-points): 34 s on 32 vCPUs (AMD EPYC).", "r²SCAN+rVV10 single point with independent-particle optics (76 atoms, 30 k-points, 314 bands, k·p interpolation between the k-points): 61 s on 16 vCPUs (AMD EPYC).", "r²SCAN+rVV10 single point with independent-particle optics (76 atoms, 30 k-points, 1 k-point for the optics, 119 empty bands): 37 s on 16 vCPUs (AMD EPYC).", "Together these used 44 vCPU-minutes."]}}